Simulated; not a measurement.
{"formula": "Ca3Y2UAs6", "space_group": "C2/m", "property": "spin–orbit splittings at the band edges", "method": {"name": "r²SCAN with spin–orbit coupling", "program": "dft", "known_error": "In our tests on 11 semiconductors with no atom heavier than tellurium, r²SCAN's split-off energies were typically 5% under the measured ones (in Carrier and Wei, arXiv:cond-mat/0403409), while its gaps are usually too narrow, and its spin splittings have had only one test against measurement (Sakano et al., arXiv:1205.3005)."}, "notes": ["The bands, and so the gap, were made self-consistent with spin–orbit coupling, with no atom moved.", "The crystal has an inversion, which with time reversal keeps every level twofold, so no band's spins are split.", "Coordinates of k are in the reciprocal axes of the conventional cell.", "The remaining notes are on the crystal's structure and ground state.", "With spin–orbit coupling a gap in r²SCAN+rVV10 is usually too narrow, so it needn't be nearer the real one than the gap without."], "caution": "The crystal's structure or ground state is in some doubt; see the notes after the results.", "structure": {"cell": {"a": 7.149, "b": 12.373, "c": 7.213, "beta": 109.28}, "sites": [["Ca", "2a", 0, 0, 0], ["Ca", "4g", 0, 0.3298, 0], ["Y", "4h", 0, 0.1662, 0.5], ["U", "2d", 0, 0.5, 0.5], ["As", "4i", 0.2596, 0, 0.731], ["As", "8j", 0.2368, 0.3404, 0.7325]], "relaxed_in": "r²SCAN+rVV10", "starting_structure": "a calculated one from the Alexandria database"}, "values": {"r²SCAN_gap_without_the_coupling_eV": 0.73, "r²SCAN_gap_with_the_coupling_eV": 0.6, "valence_top_at": "Γ", "conduction_bottom_at": "zone-boundary point k = (0, 0, 0.5)", "valence_spin_splitting_meV": 0, "valence_spin_splitting_coefficient_α_eV_Å": 0, "conduction_spin_splitting_meV": 0, "conduction_spin_splitting_coefficient_α_eV_Å": 0}, "ground_state": {"method": "r²SCAN+rVV10", "program": "dft", "energy_above_hull_meV_per_atom": 29, "magnetic_order": "none"}, "notes_on_the_results": {"notes": ["Without the coupling, neither edge is a threefold level that lies clear of the other bands, so no split-off energy is given.", "The remaining notes are on the crystal's structure and ground state.", "At its size, the gap in r²SCAN+rVV10 is typically 20 to 40% too narrow, by our tests, and can be under half the real one."]}, "run_times": {"this_property": ["r²SCAN single point, 2 runs (12 atoms): 19 s (32 k-points) and 45 s (135 k-points) on 4 vCPUs (Intel Xeon).", "r²SCAN single point with band energies, 2 runs (12 atoms, 84 k-points): 21 s (bands at 65 k-points) and 25 s (bands at 151 k-points) on 16 vCPUs (AMD EPYC).", "r²SCAN single point with band energies (12 atoms, 84 k-points, bands at 17 k-points): 43 s on 4 vCPUs (Intel Xeon).", "r²SCAN+SOC single point with band energies (12 atoms, 60 k-points, with a search for the band edges over many further k-points): 34 s on 16 vCPUs (Intel Xeon).", "Together these used 28 vCPU-minutes."]}}